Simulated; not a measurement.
{"formula": "ZrTa2Co9", "space_group": "R-3m", "property": "relaxed structure and formation energy", "method": {"name": "r²SCAN", "program": "dft", "known_error": "On magnetic metals in our tests, it missed measured formation enthalpies by 0.08 eV per atom and volumes by 2% on average. Its competing phases and elements may have used any of our builds. Put on one zero, their energies agreed within 0.13 meV per atom in nine of ten, but about one magnetic run in fifty ended in another state."}, "notes": ["A learned potential took the relaxation's first steps, and DFT finished it. No distortion of lower symmetry was looked for, except any that an order of spins or orbitals brings, so the crystal may be unstable against one.", "The values with spin–orbit coupling rest on a further run, with no atom moved and the spins started along c. All the others leave it out.", "The hull is built from a list of measured and predicted phases of these elements, in the same method. Most of those were relaxed by a learned potential and then loosely by DFT, which in a few left the potential's cell as it was.", "In our tests the cohesive energies of 22 transition metals missed by 0.4 eV per atom on average, and a compound carries its elements' errors in proportion.", "The states at the Fermi level are averaged over about 0.1 eV.", "A label such as Co1 counts that element's sites, in the structure's order.", "The formation energy is relative to ω-Zr (lower in r²SCAN than its usual form), bcc Ta and ferromagnetic fcc Co (lower in r²SCAN than its usual form).", "Our list of phases has no other structure of this formula, so none was compared.", "r²SCAN puts the magnetic metals Cr, Fe and Co too low in energy beside many of their compounds, so one that has been made can seem unstable, most of all where that element is among its competing phases. In our tests, the formation energies of CoSb, Co₂P, Zr₂Co, HfCo₂, FeGe, FeSi and Cr₃Si lay about 0.1 to 0.2 eV per atom above measured ones, but those of Pt's alloys with Cr or Fe (CrPt₃, FePt, FePt₃ and Fe₃Pt) lay about as far below.", "r²SCAN can give a metal moments that are too large, or that the real one lacks, and can choose the wrong order."], "structure": {"cell": {"a": 4.757, "c": 23.43}, "sites": [["Zr", "3a", 0, 0, 0], ["Ta", "6c", 0, 0, 0.1429], ["Co", "3b", 0, 0, 0.5], ["Co", "6c", 0, 0, 0.3342], ["Co", "18h", 0.1651, 0.8349, 0.2488]], "relaxed_in": "r²SCAN", "before_relaxation": {"source": "a calculated one from the Alexandria database", "space_group": "R-3m", "cell": {"a": 4.747, "c": 23.31}, "sites": [["Zr", "3a", 0, 0, 0], ["Ta", "6c", 0, 0, 0.1394], ["Co", "3b", 0, 0, 0.5], ["Co", "6c", 0, 0, 0.3348], ["Co", "18h", 0.1641, 0.8359, 0.2481]]}}, "values": {"formation_energy_eV_per_atom": -0.091, "energy_above_hull_meV_per_atom": 57, "cohesive_energy_eV_per_atom": 5.44, "band_gap_eV": 0.0, "states_at_fermi_level_per_eV_per_atom": 1.16, "unenhanced_sommerfeld_coefficient_mJ_per_K2_per_mol_of_atoms": 2.72, "density_g_per_cm3": 10.67, "volume_Å3_per_atom": 12.76, "magnetic_order": "ferromagnetic", "kind_of_order_is_decided_in_this_method": true, "net_moment_μB_per_formula_unit": 13.2, "formation_energy_with_spin_orbit_eV_per_atom": -0.093, "band_gap_with_spin_orbit_eV": 0.0, "states_at_fermi_level_with_spin_orbit_per_eV_per_atom": 1.19, "dimensions_of_bonding": 3, "is_polar": false, "nearest_neighbours_Å": {"Co–Co": 2.36, "Ta–Co": 2.74, "Zr–Co": 2.75}, "neighbours": {"Zr": "18 Co (6 at 2.75 and 12 at 3.09 Å) and 2 Ta at 3.35 Å", "Ta": "12 Co (6 at 2.74, 3 at 2.80 and 3 at 2.83 Å), 3 Ta at 2.96 Å and 1 Zr at 3.35 Å", "Co1": "6 Co at 2.37 Å and 6 Ta at 2.80 Å [icosahedron]", "Co2": "9 Co (3 at 2.40, 3 at 2.42 and 3 at 2.75 Å) and 3 Zr at 2.75 Å", "Co3": "7 Co at 2.36 to 2.42 Å, 3 Ta (2 at 2.74 and 1 at 2.83 Å) and 2 Zr at 3.09 Å [icosahedron]"}, "lowest_mixture_of_other_formulas": [{"formula": "Zr6Co23", "space_group": "Fm-3m", "share_of_atoms": 0.403, "formation_energy_eV_per_atom": -0.195, "structure_is_from": "the Materials Project"}, {"formula": "TaCo", "space_group": "Pm-3m", "share_of_atoms": 0.333, "formation_energy_eV_per_atom": -0.207, "structure_is_from": "the Materials Project"}, {"formula": "Co", "share_of_atoms": 0.264}], "energy_above_that_mixture_meV_per_atom": 57}, "run_times": {"relaxation_and_ground_state": ["The learned potential PET-OMat, first guess at the structure, which DFT may not use (12 atoms): 7 s on 4 vCPUs (Intel Xeon).", "r²SCAN single point, 2 runs (12 atoms, spin-polarised): 43 s (64 k-points) and 55 s (256 k-points, light settings) on 4 vCPUs.", "r²SCAN relaxation, 4 runs (spin-polarised): from 16 s (12 atoms, 256 k-points, 7 steps) to 78 s (24 atoms, 128 k-points, 8 steps) on 16 vCPUs, summing to 2.5 min.", "r²SCAN single point, 7 runs (12 atoms, 256 k-points, light settings): from 13 s to 41 s (spin-polarised) on 4 vCPUs, summing to 3.4 min.", "r²SCAN single point, 11 runs (spin-polarised): from 10 s (24 atoms, 128 k-points, light settings) to 37 s (12 atoms, 256 k-points, light settings) on 16 vCPUs, summing to 4.4 min.", "r²SCAN single point with band energies (12 atoms, 784 k-points, bands at 154 k-points, spin-polarised): 22 s on 16 vCPUs (AMD EPYC).", "r²SCAN single point with density of states (12 atoms, 108 k-points, 864-point k-mesh for the density of states, spin-polarised): 10 s on 16 vCPUs (AMD EPYC).", "r²SCAN+SOC single point with density of states (12 atoms, 108 k-points, 864-point k-mesh for the density of states): 58 s on 16 vCPUs (Intel Xeon).", "Together these used 2.6 vCPU-hours."]}}